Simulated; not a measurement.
{"material": "amorphous SiO₂/largely crystalline HfO₂ with an oxide layer of 75% Mg and 25% V", "family": "dipole layers between amorphous silica and largely crystalline hafnia", "design": {"dopant": "V", "codopant": "Mg", "share": 75}, "added_cations_1e14_per_cm2": {"Mg": 5.44, "V": 1.81}, "method": "Learned potentials made this structure. NEP89 quenched the two films, and PET-MAD relaxed them, and then, with every mass set to 25 u, melted the middle of the stack at 5000 K, held it at 3200 K for 4.5 ps, cooled it to 1400 K in 9 ps and then to 100 K, and relaxed it. r²SCAN at 500 eV (PAW, Γ point, dipole correction) then relaxed it for up to 12 steps, towards 0.12 eV/Å. Atoms tagged 0 stayed where the potentials put them, and those tagged 2 moved as one body. The undoped stacks' and crystalline oxides' values were calculated beforehand in the DFT code, with the same PAW files. A threshold shift is the vacuum step of a blank, which is the same stack with a layer of HfO₂, less this stack's.", "check_against_measurements": "This method missed its check: for six elements, differences between mean shifts were 0.32 V off, where 0.25 was allowed and predicting no change gives 0.44. That supports a large change's direction, and not its size. The other quantities are unchecked. No measured shift was compared for V.", "limits": "There is no silicon channel, gate metal or fixed charge, and the layer was put at the interface by hand. The potentials have no explicit long-range electrostatics. PET-MAD's energies favour large dipoles more than r²SCAN's do, so it probably exaggerates differences between layers. The slab's free faces can set its gap. The melt's height is fixed by an assumed volume for each oxide, which the added thickness mostly repeats.", "note": "This is one small glass. Its step scatters from glass to glass by 0.6 to 1.2 V, depending on the layer, so only the mean of many is a prediction. A state's shares are as the DFT code divides it among the atoms, and another division would give other shares.", "zero_of_the_shifts": "The blank only adds HfO₂ to HfO₂, which should shift nothing, yet its vacuum step lies 0.26 ± 0.05 V from that of the stack with no layer, for an unknown cause. So the zero of these shifts is unsure by about that much, and those from the blank were mostly more negative than the measured ones.", "threshold_shift_of_all_cells_V": {"mean": -0.298, "standard_error": 0.081, "cells": 127, "mean_from_the_stack_with_no_layer": -0.029}, "r2SCAN": {"vacuum_step_hafnia_less_silica_eV": -1.15, "slab_gap_eV": 1.826, "highest_filled_state_shares": {"O": 0.94, "Si": 0.05, "Hf": 0.0, "Mg": 0.01, "V": 0.0}, "lowest_empty_state_shares": {"O": 0.27, "Si": 0.01, "Hf": 0.02, "Mg": 0.0, "V": 0.71}, "threshold_shift_V": -0.51, "largest_force_left_eV_per_angstrom": 0.082, "dopants": {"Mg": {"effective_coordination_number": 4.11, "oxygen_bond_angstrom": 2.039, "share_of_its_oxygens_on_Si": 0.75, "share_of_its_oxygens_on_Hf": 0.25}, "V": {"effective_coordination_number": 3.99, "oxygen_bond_angstrom": 1.725, "share_of_its_oxygens_on_Si": 0.38, "share_of_its_oxygens_on_Hf": 0.5}}, "Si_O_Si_bridges": 42, "oxygens_on_one_Si": 12, "O_O_bonds": 0}, "structure_from_the_learned_potentials": {"cell_angstrom": [10.5, 10.5, 29.0], "elements": "O O O O O O Si O O O O Si O Si O O O O O O Si Si O O O Si O O Si Si O O Si O O O Si Si O O O Si O Si O Si O O O O O Si Si Si O O Si Si O Si O Si O Si O O O Si O O O Si O Hf Hf O O Hf O Hf Hf O O Hf O O Hf O O O O O Hf Hf Hf O O O O O O Hf O Hf O O O Hf O Hf O Hf Hf Hf O O Hf O O O O O O Hf O O O O O O O O Hf O O O Hf Hf O O Hf Hf O O Mg O Mg Mg Mg V O Mg O O O O Mg V O O O O O", "tags": "0111001010010010101010111001010000101100101101000110011100100100110111011222112211222222211111112221222212221112211111212111122211211221212221111111111111111111111", "positions_angstrom": [[5.513, 0.102, 5.764], [9.446, 0.815, 10.135], [10.424, 5.976, 12.266], [6.159, 7.299, 10.69], [1.048, 9.253, 6.528], [4.401, 6.578, 8.652], [4.339, 3.209, 9.876], [0.268, 1.223, 5.723], [6.468, 3.029, 13.089], [9.171, 1.807, 7.709], [7.974, 6.078, 5.595], [6.955, 1.573, 13.348], [6.774, 4.021, 6.573], [9.333, 6.546, 8.337], [8.12, 9.084, 11.407], [2.059, 8.61, 8.841], [2.023, 10.212, 11.089], [5.366, 3.629, 8.655], [9.264, 6.56, 9.954], [2.837, 3.448, 9.215], [5.035, 7.747, 9.594], [8.251, 4.642, 6.374], [4.629, 4.334, 11.213], [7.854, 6.532, 12.27], [8.115, 1.154, 12.204], [6.03, 10.327, 8.778], [4.247, 4.987, 6.61], [6.697, 0.293, 10.169], [10.263, 1.562, 8.862], [2.389, 8.833, 10.443], [8.074, 7.434, 7.782], [4.642, 2.486, 6.356], [9.298, 1.867, 6.089], [9.106, 3.44, 5.652], [3.968, 7.553, 17.799], [2.879, 0.58, 6.263], [5.43, 9.492, 14.21], [1.412, 6.044, 11.61], [4.71, 0.629, 8.238], [7.489, 8.835, 5.668], [2.149, 9.241, 16.216], [4.408, 0.924, 6.648], [1.788, 7.555, 11.293], [2.416, 8.741, 14.647], [7.22, 0.104, 7.725], [3.76, 4.157, 12.666], [5.75, 8.758, 8.541], [9.016, 5.047, 7.763], [2.831, 7.26, 6.707], [1.302, 2.705, 11.372], [2.224, 7.203, 14.537], [1.318, 0.357, 6.644], [1.547, 7.996, 7.434], [1.462, 3.6, 10.043], [3.407, 2.66, 13.155], [1.282, 5.2, 10.224], [7.268, 7.373, 6.348], [4.265, 6.544, 7.03], [6.208, 8.418, 13.204], [5.257, 3.793, 7.042], [1.049, 0.831, 8.18], [7.047, 7.928, 11.915], [5.643, 7.14, 6.388], [7.098, 10.354, 6.113], [4.362, 1.836, 10.614], [4.007, 8.571, 10.497], [0.276, 7.023, 7.716], [8.119, 0.143, 10.915], [4.446, 4.811, 13.977], [0.116, 3.075, 9.281], [8.124, 0.929, 5.451], [9.076, 5.813, 11.39], [2.476, 2.073, 19.082], [0.451, 1.927, 23.118], [0.452, 7.182, 23.116], [5.704, 3.08, 23.54], [0.481, 7.776, 18.005], [5.829, 3.564, 18.044], [9.205, 8.331, 23.541], [9.202, 9.767, 22.013], [0.513, 1.055, 19.347], [9.223, 10.059, 19.777], [2.196, 8.329, 23.543], [7.451, 7.183, 23.122], [7.451, 0.677, 21.532], [3.951, 0.677, 21.53], [2.202, 4.516, 22.02], [5.702, 8.331, 23.549], [9.202, 5.889, 23.49], [5.736, 4.792, 19.893], [9.232, 2.091, 19.702], [2.162, 4.796, 19.811], [5.7, 8.764, 18.098], [2.316, 8.753, 18.246], [7.507, 0.953, 19.419], [7.462, 7.658, 17.831], [7.455, 3.404, 21.725], [3.951, 5.929, 21.535], [0.454, 5.92, 21.537], [0.501, 10.279, 17.761], [0.453, 3.394, 21.728], [3.951, 7.18, 23.121], [5.698, 0.639, 23.487], [2.2, 9.764, 22.011], [5.687, 7.321, 19.595], [0.451, 8.644, 21.718], [2.204, 5.887, 23.491], [5.703, 4.52, 22.016], [4.03, 4.603, 17.978], [3.999, 0.845, 19.483], [2.464, 3.88, 15.934], [5.701, 9.768, 22.017], [9.205, 4.518, 22.019], [7.424, 6.217, 19.41], [2.284, 7.301, 19.693], [0.378, 4.997, 17.888], [2.022, 3.771, 17.877], [5.777, 9.995, 19.867], [2.199, 3.076, 23.548], [0.386, 2.479, 17.895], [3.952, 3.402, 21.73], [7.395, 10.197, 17.839], [9.165, 7.334, 19.66], [3.985, 6.1, 19.39], [5.625, 2.054, 19.399], [9.2, 0.637, 23.485], [3.952, 8.651, 21.732], [0.451, 0.67, 21.533], [7.427, 4.842, 17.905], [9.809, 3.001, 13.555], [7.45, 5.93, 21.537], [2.423, 5.172, 12.559], [9.162, 8.759, 18.169], [9.202, 3.079, 23.545], [5.7, 5.889, 23.489], [3.814, 9.317, 14.039], [7.452, 1.933, 23.114], [0.47, 6.27, 19.448], [7.451, 8.651, 21.73], [2.2, 0.634, 23.484], [3.95, 1.929, 23.116], [9.192, 3.606, 18.223], [2.164, 10.086, 19.862], [9.186, 4.814, 19.882], [4.083, 3.057, 15.052], [5.27, 2.438, 16.45], [2.669, 5.441, 14.77], [6.64, 4.538, 11.998], [2.819, 1.349, 11.716], [9.36, 2.414, 15.002], [1.083, 9.649, 14.202], [9.757, 2.702, 11.633], [8.532, 4.296, 11.285], [7.784, 1.495, 14.801], [7.589, 2.284, 17.8], [4.03, 10.1, 17.972], [6.613, 0.919, 16.382], [0.424, 10.05, 15.829], [5.86, 9.548, 15.761], [9.547, 9.156, 15.987], [0.052, 1.232, 15.527], [5.808, 0.447, 13.514], [9.214, 3.666, 16.05]]}, "structure_after_r2SCAN": {"cell_angstrom": [10.5, 10.5, 29.0], "elements": "O O O O O O Si O O O O Si O Si O O O O O O Si Si O O O Si O O Si Si O O Si O O O Si Si O O O Si O Si O Si O O O O O Si Si Si O O Si Si O Si O Si O Si O O O Si O O O Si O Hf Hf O O Hf O Hf Hf O O Hf O O Hf O O O O O Hf Hf Hf O O O O O O Hf O Hf O O O Hf O Hf O Hf Hf Hf O O Hf O O O O O O Hf O O O O O O O O Hf O O O Hf Hf O O Hf Hf O O Mg O Mg Mg Mg V O Mg O O O O Mg V O O O O O", "tags": "0111001010010010101010111001010000101100101101000110011100100100110111011222112211222222211111112221222212221112211111212111122211211221212221111111111111111111111", "positions_angstrom": [[5.513, 0.102, 5.764], [9.489, 0.697, 10.031], [10.449, 5.999, 12.267], [6.215, 7.376, 10.704], [1.048, 9.253, 6.528], [4.401, 6.578, 8.652], [4.351, 3.214, 9.856], [0.268, 1.223, 5.723], [6.621, 3.155, 13.291], [9.171, 1.807, 7.709], [7.974, 6.078, 5.595], [7.321, 1.755, 13.347], [6.774, 4.021, 6.573], [9.333, 6.546, 8.337], [8.193, 9.176, 11.444], [2.059, 8.61, 8.841], [2.113, 10.261, 11.064], [5.366, 3.629, 8.655], [9.28, 6.579, 9.953], [2.837, 3.448, 9.215], [5.054, 7.742, 9.602], [8.251, 4.642, 6.374], [4.624, 4.401, 11.06], [7.917, 6.61, 12.29], [8.289, 1.374, 12.044], [6.03, 10.327, 8.778], [4.247, 4.987, 6.61], [6.713, 0.296, 10.171], [10.263, 1.562, 8.862], [2.405, 8.858, 10.432], [8.074, 7.434, 7.782], [4.642, 2.486, 6.356], [9.298, 1.867, 6.089], [9.106, 3.44, 5.652], [4.563, 7.899, 17.625], [2.879, 0.58, 6.263], [5.815, 9.667, 14.209], [1.429, 6.089, 11.606], [4.71, 0.629, 8.238], [7.489, 8.835, 5.668], [2.612, 9.558, 16.073], [4.408, 0.924, 6.648], [1.746, 7.604, 11.268], [2.834, 9.046, 14.517], [7.22, 0.104, 7.725], [3.846, 4.293, 12.517], [5.75, 8.758, 8.541], [9.016, 5.047, 7.763], [2.831, 7.26, 6.707], [1.413, 2.741, 11.423], [2.715, 7.506, 14.379], [1.318, 0.357, 6.644], [1.547, 7.996, 7.434], [1.503, 3.598, 10.077], [3.611, 2.839, 13.14], [1.309, 5.196, 10.25], [7.268, 7.373, 6.348], [4.265, 6.544, 7.03], [6.38, 8.457, 13.251], [5.257, 3.793, 7.042], [1.049, 0.831, 8.18], [7.135, 8.001, 11.908], [5.643, 7.14, 6.388], [7.098, 10.354, 6.113], [4.4, 1.856, 10.62], [4.008, 8.526, 10.511], [0.276, 7.023, 7.716], [8.166, 0.201, 10.872], [4.831, 5.079, 13.563], [0.091, 3.047, 9.409], [8.124, 0.929, 5.451], [9.094, 5.844, 11.396], [3.105, 2.436, 18.904], [1.088, 2.312, 22.938], [1.089, 7.566, 22.936], [6.341, 3.465, 23.36], [1.087, 8.147, 17.852], [6.45, 3.926, 17.873], [9.843, 8.716, 23.361], [9.84, 10.152, 21.832], [1.134, 1.431, 19.174], [9.841, 10.44, 19.613], [2.834, 8.714, 23.362], [8.088, 7.568, 22.941], [8.088, 1.062, 21.352], [4.588, 1.062, 21.35], [2.839, 4.901, 21.839], [6.339, 8.716, 23.369], [9.839, 6.274, 23.31], [6.374, 5.152, 19.71], [9.858, 2.468, 19.526], [2.796, 5.163, 19.625], [6.307, 9.103, 17.925], [2.937, 9.107, 18.086], [8.131, 1.324, 19.254], [8.079, 8.009, 17.671], [8.092, 3.788, 21.545], [4.589, 6.314, 21.354], [1.092, 6.305, 21.357], [1.045, 10.662, 17.584], [1.09, 3.779, 21.547], [4.588, 7.564, 22.941], [6.336, 1.024, 23.306], [2.838, 10.149, 21.831], [6.3, 7.674, 19.419], [1.089, 9.029, 21.538], [2.842, 6.272, 23.311], [6.34, 4.905, 21.835], [4.668, 4.976, 17.802], [4.624, 1.203, 19.306], [3.131, 4.205, 15.782], [6.338, 10.153, 21.837], [9.843, 4.903, 21.838], [8.047, 6.575, 19.23], [2.902, 7.669, 19.528], [1.019, 5.362, 17.694], [2.658, 4.12, 17.706], [6.39, 10.37, 19.69], [2.837, 3.461, 23.368], [1.013, 2.841, 17.713], [4.589, 3.787, 21.55], [7.993, 10.549, 17.684], [9.782, 7.702, 19.505], [4.604, 6.462, 19.216], [6.242, 2.418, 19.219], [9.838, 1.022, 23.305], [4.59, 9.036, 21.552], [1.088, 1.055, 21.353], [8.052, 5.199, 17.726], [10.076, 3.272, 13.383], [8.088, 6.315, 21.357], [2.511, 5.299, 12.566], [9.767, 9.12, 18.03], [9.839, 3.464, 23.364], [6.337, 6.274, 23.309], [4.212, 9.699, 13.987], [8.089, 2.318, 22.934], [1.088, 6.631, 19.265], [8.088, 9.036, 21.55], [2.838, 1.019, 23.303], [4.588, 2.314, 22.935], [9.824, 3.967, 18.041], [2.783, 10.461, 19.679], [9.829, 5.189, 19.693], [4.719, 3.307, 14.818], [5.848, 2.762, 16.313], [3.17, 5.75, 14.619], [6.603, 4.77, 12.29], [2.904, 1.385, 11.784], [9.817, 2.722, 14.878], [1.537, 9.961, 14.058], [9.795, 2.824, 11.519], [8.491, 4.36, 11.323], [8.287, 1.703, 14.704], [8.21, 2.636, 17.629], [4.629, 10.457, 17.792], [7.148, 1.232, 16.298], [0.913, 10.423, 15.699], [6.327, 9.729, 15.732], [10.036, 9.542, 15.857], [0.591, 1.6, 15.331], [6.29, 0.547, 13.491], [9.752, 4.029, 15.869]]}, "run_times": ["melt and quench of 2 cells with the learned potential PET-MAD, 64 runs (163 atoms): 3,228 to 6,364 s each on 4 vCPUs (AMD EPYC, Intel Xeon).", "r²SCAN relaxation, 128 runs (163 atoms): 107 to 753 s each on 16 vCPUs (AMD EPYC, Intel Xeon).", "HSE06 single point, 4 runs (163 atoms): 547 to 902 s each on 16 vCPUs (AMD EPYC, Intel Xeon)."]}